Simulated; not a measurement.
{"formula": "LiEuP4O12", "space_group": "C2/c", "property": "orbital make-up of the electronic states", "method": {"name": "r²SCAN, with Löwdin's projections of the states", "program": "our DFT code", "known_error": "In our tests on 61 crystals, our DFT code and VASP agreed within 0.05 eV on a centre and 1 point on a share nine times in ten, but another choice of orbitals often changes a share by 10 to 60% of itself, and typically moves a centre by 0.1 eV, or by 0.3 for an early metal's d and 0.7 for a metal's p."}, "notes": ["Our DFT code projects the states on free atoms' orbitals, made orthogonal by Löwdin's method, and our own script averages over energy, so counts and shares are approximate.", "A shell's centre is the mean energy of the middle 80% of its filled states, over all its element's atoms, and its marks are the means around their 10% and 90% points. Its count includes its share of the bonds, so a formally empty shell has one too.", "What a shell has below the lowest energy that is counted, as in the 2s bands of N, O and F, is left out, so its count can be short.", "Energies are from the valence-band top, and states are counted down to −12 eV. A shell may have gaps between its marks, so its centre is a mean and needn't be a level. Weight in a distant band can pull a mark far out, and the centre too.", "The shares of the highest filled and the lowest empty state are means over any states that are degenerate with them. Those within 0.3 eV can differ, since a flatter band nearby can outweigh that state.", "The rest of the states lies in shells that aren't named, such as most elements' outer s, or in no orbital, as between the atoms. Most metals' empty p shells aren't projected on, so their neighbours' counts and shares take in part of that weight.", "The d shell of Eu is wide enough to take in part of the neighbours' states, so its weight in the filled states can be too high.", "These states are calculated without spin–orbit coupling, which would split Eu 4f.", "The remaining notes are on the crystal's structure and ground state.", "r²SCAN puts Eu's filled 4f levels too high, which narrows the gap of a compound of divalent Eu or closes it, and its volume can be 5% too small. It also binds trivalent Eu too weakly, by about 0.6 eV for each Eu atom beyond its usual error, in our test against measurement.", "Beside the open 4f shell of trivalent Ce, Eu or Yb, the gap in r²SCAN usually opens at the 4f levels, and was 4 to 8 times too narrow in our tests on five oxides.", "r²SCAN can choose the wrong magnetic order, or give one to a crystal that really has none."], "caution": "The crystal's structure or ground state is in some doubt; see the notes after the results.", "structure": {"cell": {"a": 16.35, "b": 7.051, "c": 9.704, "beta": 126.11}, "sites": [["Li", "4e", 0, 0.2027, 0.25], ["Eu", "4e", 0, 0.6989, 0.25], ["P", "8f", 0.1376, 0.0586, 0.1614], ["P", "8f", 0.1478, 0.3414, 0.5958], ["O", "8f", 0.0646, 0.0067, 0.2009], ["O", "8f", 0.0732, 0.4046, 0.4159], ["O", "8f", 0.1138, 0.2226, 0.047], ["O", "8f", 0.1284, 0.3812, 0.7249], ["O", "8f", 0.1591, 0.1173, 0.5842], ["O", "8f", 0.2439, 0.0862, 0.3432]], "relaxed_in": "r²SCAN", "starting_structure": "a calculated one from the Materials Project"}, "values": {"filled_shells": {"Eu 5d": {"electrons_per_atom": 1.1, "centre_eV": -3.36, "lower_mark_eV": -5.7, "upper_mark_eV": -0.9}, "Eu 4f": {"electrons_per_atom": 6.1, "centre_eV": -0.71, "lower_mark_eV": -1.5, "upper_mark_eV": -0.1}, "P 3p": {"electrons_per_atom": 1.1, "centre_eV": -5.57, "lower_mark_eV": -9.8, "upper_mark_eV": -1.9}, "O 2p": {"electrons_per_atom": 5.0, "centre_eV": -2.7, "lower_mark_eV": -6.9, "upper_mark_eV": -0.5}}, "shares_within_0.3_eV_of_the_valence_band_top_percent": {"O 2p": 51, "Eu 4f": 47, "P 3p": 1, "the rest": 2}, "shares_within_0.3_eV_of_the_conduction_band_bottom_percent": {"Eu 4f": 90, "O 2p": 8, "the rest": 1}, "shares_of_the_highest_filled_state_percent": {"O 2p": 49, "Eu 4f": 49, "P 3p": 1, "the rest": 2}, "shares_of_the_lowest_empty_state_percent": {"Eu 4f": 90, "O 2p": 8, "the rest": 1}, "other_spins_edge_below_the_valence_band_top_eV": 0.25, "other_spins_edge_above_the_conduction_band_bottom_eV": 3.77, "top_and_bottom_have_opposite_spins": false}, "ground_state": {"method": "r²SCAN", "program": "our DFT code", "energy_above_hull_meV_per_atom": 0, "magnetic_order": "ferromagnetic", "kind_of_order_is_decided_in_this_method": false}, "notes_on_the_results": {"notes": ["The remaining notes are on the crystal's structure and ground state.", "Its Eu has a moment of about 6 μB, which marks it as trivalent, or nearly so. The real trivalent ion has no moment in its ground state, since its orbital moment, which is left out here, cancels its spin. r²SCAN also puts its one empty majority-spin 4f level at or just above the Fermi level, which closes any real gap or makes it far too narrow.", "The magnetic order is undecided, since the lowest states are too close to rank with confidence."]}, "run_times": {"this_property": ["Our DFT code, r²SCAN single point with density of states (36 atoms, 5×5×5 k-mesh, 10×10×10 k-mesh for the density of states, spin-polarised): 5.5 min on 16 vCPUs (AMD EPYC)."]}}